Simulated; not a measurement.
{"formula": "LaAu4Al", "space_group": "Cmmm", "property": "relaxed structure and formation energy", "method": {"name": "r²SCAN", "program": "our DFT code", "known_error": "On alloys and other crystals with few anions or none in our tests, it missed measured formation enthalpies by 0.05 eV per atom and volumes by 1.5% on average. Its competing phases and elements may have used any of our builds. Put on one zero, their energies agreed within 0.13 meV per atom in nine of ten, but about one magnetic run in fifty ended in another state."}, "notes": ["A learned potential took the relaxation's first steps, and DFT finished it. No distortion of lower symmetry was looked for, except any that an order of spins or orbitals brings, so the crystal may be unstable against one.", "The values with spin–orbit coupling rest on a further run, with no atom moved. All the others leave it out. In our tests on six compounds, our DFT code and VASP differed by 0.01 eV per atom on average in the coupling's effect on the formation energy.", "The hull is built from a list of measured and predicted phases of these elements, in the same method. Most of those were relaxed by a learned potential and then loosely by DFT, which in a few left the potential's cell as it was.", "In our tests the cohesive energies of 22 transition metals missed by 0.4 eV per atom on average, and a compound carries its elements' errors in proportion.", "The states at the Fermi level are averaged over about 0.1 eV.", "A label such as Au1 counts that element's sites, in the structure's order.", "The formation energy is relative to double hcp La, fcc Au and fcc Al.", "Our list of phases has no other structure of this formula, so none was compared."], "structure": {"cell": {"a": 5.902, "b": 9.142, "c": 4.543}, "sites": [["La", "2a", 0, 0, 0], ["Au", "4f", 0.25, 0.25, 0.5], ["Au", "4i", 0, 0.3451, 0], ["Al", "2c", 0.5, 0, 0.5]], "relaxed_in": "r²SCAN", "before_relaxation": {"source": "a guess, made by putting other elements into another crystal's structure, and relaxing or resizing it with learned potentials", "space_group": "Cmmm", "cell": {"a": 5.833, "b": 9.126, "c": 4.556}, "sites": [["La", "2a", 0, 0, 0], ["Au", "4f", 0.25, 0.25, 0.5], ["Au", "4i", 0, 0.3459, 0], ["Al", "2c", 0.5, 0, 0.5]]}}, "values": {"formation_energy_eV_per_atom": -0.653, "energy_above_hull_meV_per_atom": 34, "cohesive_energy_eV_per_atom": 4.19, "band_gap_eV": 0.0, "states_at_fermi_level_per_eV_per_atom": 0.41, "unenhanced_sommerfeld_coefficient_mJ_per_K2_per_mol_of_atoms": 0.97, "density_g_per_cm3": 12.92, "volume_Å3_per_atom": 20.43, "magnetic_order": "none", "formation_energy_with_spin_orbit_eV_per_atom": -0.674, "band_gap_with_spin_orbit_eV": 0.0, "states_at_fermi_level_with_spin_orbit_per_eV_per_atom": 0.43, "dimensions_of_bonding": 3, "is_polar": false, "nearest_neighbours_Å": {"Au–Al": 2.68, "La–Au": 3.16}, "neighbours": {"La": "14 Au (2 at 3.16, 4 at 3.27 and 8 at 3.54 Å) and 4 Al at 3.72 Å", "Au1": "2 Al at 2.72 Å, 6 Au (4 at 2.84 and 2 at 2.95 Å) and 4 La at 3.54 Å [distorted icosahedron]", "Au2": "2 Al at 2.68 Å, 7 Au (1 at 2.83, 4 at 2.84 and 2 at 3.43 Å) and 3 La (1 at 3.16 and 2 at 3.27 Å)", "Al": "8 Au (4 at 2.68 and 4 at 2.72 Å) and 4 La at 3.72 Å [icosahedron]"}, "lowest_mixture_of_other_formulas": [{"formula": "La2Au9Al3", "space_group": "C2/c", "share_of_atoms": 0.611, "formation_energy_eV_per_atom": -0.654, "structure_is_from": "Alexandria"}, {"formula": "La14Au51", "space_group": "P-6", "share_of_atoms": 0.258, "formation_energy_eV_per_atom": -0.712, "structure_is_from": "the Materials Project"}, {"formula": "La2Au6Al3", "space_group": "R-3c", "share_of_atoms": 0.131, "formation_energy_eV_per_atom": -0.79, "structure_is_by_analogy": true}], "energy_above_that_mixture_meV_per_atom": 34}, "notes_on_the_results": {"notes": ["The relaxed crystal is itself among the listed phases, one built by analogy with a form of LaCu₄Al.", "No lower state came from starting with parallel or opposed spins."]}, "run_times": {"relaxation_and_ground_state": ["The learned potential PET-MAD, first guess at the structure, which DFT may not use (6 atoms): 12 s on 4 vCPUs (AMD EPYC).", "Our DFT code, r²SCAN single point, 11 runs: from 7 s (6 atoms, 256 k-points, light settings) to 28 s (12 atoms, 128 k-points, spin-polarised, light settings) on 4 vCPUs, summing to 3.0 min.", "Our DFT code, r²SCAN single point, 2 runs (12 atoms, spin-polarised, light settings): 9 s (120 k-points) and 10 s (128 k-points) on 16 vCPUs (AMD EPYC).", "Our DFT code, r²SCAN relaxation (6 atoms, 336 k-points, 5 steps): 19 s on 4 vCPUs (AMD EPYC).", "Our DFT code, r²SCAN relaxation (6 atoms, 756 k-points, 5 steps): 12 s on 16 vCPUs (AMD EPYC).", "Our DFT code, r²SCAN single point with band energies (6 atoms, 360 k-points, bands at 283 k-points): 10 s on 16 vCPUs (AMD EPYC).", "Our DFT code, r²SCAN single point with density of states (6 atoms, 216 k-points, 1,728-point k-mesh for the density of states): 17 s on 4 vCPUs (AMD EPYC).", "Our DFT code, r²SCAN+SOC single point with density of states (6 atoms, 216 k-points, 1,728-point k-mesh for the density of states): 25 s on 16 vCPUs (AMD EPYC).", "Together these used 33 vCPU-minutes."]}}